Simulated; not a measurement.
{"step": "SiHOC(CH3)(CHC(CH3)(O))* → SiOC(CH3)(CHC(CH3)(O))* + H*", "face": "Rh(211)", "about": "Part of a network of reactions for the thermal atomic layer deposition of Rh on itself. The slab was cut from the crystal at rev-vdW-DF2's lattice (a = 3.811 Å), and is 8.4 Å thick, with its lowest 50% of atoms held. It has (111) terraces three atoms wide, between (100) steps. In rev-vdW-DF2's tests of this slab with Cl, CO and an adatom, a finer k-mesh than the energies' moved an energy of adsorption by up to 0.02 eV (1.3%), a wider cell (where the site was the same) by 0.006 eV (0.4%), and more held layers by 0.03 eV (1.7%), where the percentages are of those energies' mean size. The clean slab has no moment in rev-vdW-DF2, but r²SCAN+rVV10 has a magnetic state that is 2 meV an atom lower, which isn't used.", "method": "Plane-wave PAW DFT in our DFT code. rev-vdW-DF2 made the structures and vibrations, from starts that learned potentials proposed, and r²SCAN+rVV10, optB88-vdW and RPBE are single points on those structures. optB88-vdW is close kin to rev-vdW-DF2, so their agreement shows little, and RPBE has no dispersion, so it binds large fragments too weakly. A star marks what is adsorbed. Each fragment is alone in its cell on a clean face, where a film that grows is crowded and rough. Energies are electronic, with no zero-point energy unless they say so. The slab is Rh72, with its lowest 36 atoms held, in a cell of 1.07 nm² by 25 Å, with a dipole correction. Its k-mesh is 2×2 shifted for structures and 3×3 for energies, which are extrapolated from a Gaussian smearing of 0.2 eV. Each energy had a search for lower electronic states. rev-vdW-DF2's also tested for a magnet, and the other methods have spin only where it found one. Wavenumbers are with the slab held still, so by the reduced mass the stretch of a bond to one of its atoms is too low, by up to about half where that atom is much the lighter. Reactants and products are each at their lowest found, and apart, from runs that aren't among those timed here. Atoms count as bonded within 1.22 times the sum of their covalent radii plus 0.1 Å, and hollows of different stacking aren't told apart.", "search": "The learned potential PET-MAD began 18 scans and 40 guesses with the bonds half made, and refined the lowest, which it also tried at 24 other places. Another learned potential climbed from 32 copies of the lowest tops. DFT tried 3 of the lowest paths, and a lower one may exist. Moves between sites and conformers are taken to be faster than the step. One calculator jumped between all these structures, which is the likely cause of any warning on its trajectory's energy.", "known_errors": ["Against 15 barriers of small molecules on Ru, Rh, Ir and NiAl, derived from measurements (three are those of functionals that match molecular beams, one of them RPBE), the mean absolute error was 0.41 eV (46% of the mean size) in rev-vdW-DF2, 0.50 (55%) in r²SCAN+rVV10, 0.35 (39%) in optB88-vdW and 0.16 (18%) in RPBE. On average rev-vdW-DF2 put the 7 from the gas 0.56 eV (77%) too low, the 5 splittings on the surface 0.29 eV (31%) too low and the 3 recombinations 0.28 eV (22%) too high. In rev-vdW-DF2, 29 differences between them of over 0.2 eV (0.87 on average) were 58% off, and 86% had the right sign. So rev-vdW-DF2 missed our pass mark (0.2 eV and 25%, with differences under 50% off and 85% right in sign). RPBE met it. Trends between faces are barely tested. No measured case had a halogen, a precursor or a large ligand, or was on Mo or a silicide.", "A random 162 steps were searched again on PET-MAD alone, about three times as hard and from another seed. In rev-vdW-DF2 its top was over 0.1 eV lower (about 14% of a typical barrier) in 24, and that much higher in 11. Only 10 of the lower ones were converged saddles that lead to the products, and those were at most 0.5 eV lower.", "As a test of the program alone, VASP made r²SCAN+rVV10 single points on the same structures for 1099 steps of smaller fragments without spin. Its barriers differed from our DFT code's by a mean 0.004 eV (0.6% of their mean size), and by at most 0.03."], "outcome": "The top is a saddle that was converged on DFT's forces, with a negative curvature along its mode. DFT relaxations from its two sides gave the structures before and after it. Those could stop at 0.05 eV/Å, so either may be a shelf and no true minimum. The Si–H distance is already 1.94 Å in the minimum before this saddle, as such a bond is stretched in the reactant too. DFT also followed that first stretch, and its top lies 0.00 eV lower in rev-vdW-DF2, though that is no converged saddle.", "top_above_the_reactants_eV": {"rev-vdW-DF2": 0.0, "r²SCAN+rVV10": 0.0, "optB88-vdW": 0.0, "RPBE": 0.0, "range": "0.00 eV, of values near zero (0.00 eV without RPBE)"}, "reaction_energy_eV": {"rev-vdW-DF2": -1.11, "r²SCAN+rVV10": -1.13, "optB88-vdW": -1.06, "RPBE": -1.22, "range": "0.16 eV, 14% of their mean size (0.07 eV without RPBE)", "signs": "agree"}, "rates": {"about": "By transition-state theory, at kT/h over the highest in free energy of the top and the two sides, with no tunnelling, diffusion or count of equivalent paths. Where two fragments meet, a constant is per site, and is to be multiplied by both coverages. The adsorbate's atoms vibrate harmonically on a rigid slab, with imaginary modes and those under 50 cm⁻¹ raised to that, which understates the entropy of what is loosely bound.", "°C": [200, 300, 400], "forward": {"rev-vdW-DF2_zero_point_change_to_the_top_eV": -0.01, "rev-vdW-DF2_prefactor_over_the_top_at_300_°C_per_s": "4.4e+12", "log10_rate_constant_per_s": {"rev-vdW-DF2": [12.8, 12.8, 12.8], "r²SCAN+rVV10": [12.8, 12.8, 12.8], "optB88-vdW": [12.8, 12.8, 12.8], "RPBE": [12.8, 12.8, 12.8], "range": [0.0, 0.0, 0.0], "range_without_RPBE": [0.0, 0.0, 0.0]}}, "backward": {"rev-vdW-DF2_zero_point_change_to_the_top_eV": -0.06, "rev-vdW-DF2_prefactor_over_the_top_at_300_°C_per_s": "4.4e+13", "log10_rate_constant_per_s": {"rev-vdW-DF2": [2.4, 4.4, 5.9], "r²SCAN+rVV10": [2.1, 4.2, 5.7], "optB88-vdW": [2.9, 4.8, 6.2], "RPBE": [1.2, 3.5, 5.0], "range": [1.7, 1.3, 1.2], "range_without_RPBE": [0.8, 0.6, 0.5]}}}, "in_rev-vdW-DF2": {"apart": {"SiHOC(CH3)(CHC(CH3)(O))*": "O to 1 Rh; C to 1 Rh (×2); Si to 5 Rh; H to 1 Rh", "SiOC(CH3)(CHC(CH3)(O))*": "C to 1 Rh (×3); O to 1 Rh; Si to 5 Rh", "H*": "H to 2 Rh"}, "along_the_path": {"before": {"eV_against_the_top_on_the_structures_mesh": 0.0, "parting_Si15–H16_Å": 1.94, "bonded": "O to 1 Rh; C to 1 Rh (×2); Si to 5 Rh; H to 1 Rh"}, "top": {"eV_against_the_top_on_the_structures_mesh": 0.0, "parting_Si15–H16_Å": 2.01, "bonded": "O to 1 Rh; C to 1 Rh (×2); Si to 5 Rh; H to 1 Rh"}, "after": {"eV_against_the_top_on_the_structures_mesh": -0.98, "parting_Si15–H16_Å": 2.94, "bonded": "C to 1 Rh (×3); O to 2 Rh; Si to 5 Rh; H to 2 Rh"}}, "at_the_top": {"bonds_to_the_slab_Å": {"O6–Rh(s)": [2.11], "C7–Rh(s)": [2.17], "C9–Rh(s)": [2.36], "Si15–Rh(s)": [2.32, 2.39, 2.4, 2.43, 2.8], "H16–Rh(s)": [1.63]}, "own_bonds_Å": {"C1–C5": 1.51, "C5–O6": 1.28, "C5–C7": 1.46, "C7–C9": 1.43, "C9–C10": 1.51, "C9–O14": 1.39, "O14–Si15": 1.7}, "bader_charge_e": 0.41, "bader_charges_e": {"C1": -0.0, "C5": 0.78, "O6": -1.09, "C7": -0.09, "C9": 0.48, "C10": 0.01, "O14": -1.32, "Si15": 1.54}, "work_function_eV": {"clean": 5.15, "with_it": 4.56}, "d_band_centre_of_the_bonded_atoms_when_clean_eV": -1.75, "largest_move_of_a_slab_atom_Å": 0.3, "wavenumbers_cm-1": "67i 69 88 90 114 154 168 175 203 228 242 256 270 291 302 347 405 412 462 534 572 694 802 863 903 949 968 975 978 1092 1172 1266 1328 1334 1344 1380 1391 1411 1414 1441 1748 2868 2912 2920 2978 3002 3013 3030", "structure_Å": "C1 0.00 0.00 2.51; H2 -0.26 -0.04 3.59; H3 1.09 -0.04 2.42; H4 -0.46 -0.87 2.02; C5 -0.53 1.30 1.96; O6 0.21 2.33 2.01; C7 -1.93 1.33 1.55; H8 -2.44 0.36 1.53; C9 -2.79 2.47 1.67; C10 -2.41 3.72 2.42; H11 -2.42 3.49 3.51; H12 -1.38 4.07 2.20; H13 -3.15 4.51 2.25; O14 -4.16 2.25 1.78; Si15 -5.20 1.87 0.49; H16 -6.93 2.01 1.52; Rh(s) 0.74 3.01 0.08; Rh(s) -1.76 2.18 -0.44; Rh(s) -6.19 3.09 -1.36; Rh(s) -4.06 1.32 -1.45; Rh(s) -3.77 3.96 -0.72; Rh(s) -5.50 -0.45 0.01; Rh(s) -7.52 1.36 0.15"}}, "run_times": ["a search for a fragment's poses with the learned potential PET-MAD (88 atoms): 904 s on 16 vCPUs (AMD EPYC).", "a search for a step's saddles with the learned potential PET-MAD (88 atoms): 1,179 s on 16 vCPUs (AMD EPYC).", "rev-vdW-DF2 search for a saddle and its ends in our DFT code, with the learned potential PET-MAD choosing the steps, 2 runs (88 atoms): 331 to 907 s each on 16 vCPUs (AMD EPYC, Intel Xeon).", "rev-vdW-DF2 relaxation of a slab in our DFT code (72 atoms): 34 s on 16 vCPUs (AMD EPYC).", "rev-vdW-DF2 single point on a slab in our DFT code, with a search for lower electronic states, 3 runs (72 to 88 atoms): 25 to 363 s each on 16 vCPUs (AMD EPYC).", "r²SCAN+rVV10 single point on a slab in our DFT code, with a search for lower electronic states, 2 runs (72 to 88 atoms): 122 to 355 s each on 16 vCPUs (AMD EPYC, Intel Xeon).", "optB88-vdW single point on a slab in our DFT code, with a search for lower electronic states, 2 runs (72 to 88 atoms): 38 to 242 s each on 16 vCPUs (AMD EPYC, Intel Xeon).", "RPBE single point on a slab in our DFT code, with a search for lower electronic states, 2 runs (72 to 88 atoms): 29 to 71 s each on 16 vCPUs (AMD EPYC, Intel Xeon).", "searches for saddles and their ends with a learned potential, and not DFT (88 atoms): 40 s on one shared H100.", "rev-vdW-DF2 force constants of an adsorbate by finite differences in our DFT code, 3 runs (88 atoms): 673 to 2,461 s each on 16 vCPUs (AMD EPYC, Intel Xeon)."]}